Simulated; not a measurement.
{"material": "amorphous BeSrO₂ on 4H-SiC", "family": "amorphous insulators on GaN and silicon carbide", "design": {"channel": "4H-SiC", "host": "Sr", "guest": "Be", "share": 0.5, "nitrogen": 0}, "what": "one periodic stack of amorphous BeSrO₂ and 4H-SiC(0001), with two interfaces", "formula": "Be28Sr28C120H24O68Si120", "method": "Quenched from the melt with the learned potential PET-MAD, and partly relaxed in r²SCAN with the channel's inner planes held. The barriers use this stack's line-up, HSE06 edges for the channel, and dielectric-dependent PBE0 edges for the vibrating glass. The channel is two mirrored halves, whose backs are capped with hydrogen and face each other across a gap.", "check_against_measurements": {"summary": "Barriers for holes were compared with 18 photoemission values from three groups, mostly of simple oxides on GaN. A change of insulator within one group's values was 0.63 eV off, against 1.03 eV for predicting no change, but among the metal oxides alone it was hardly better than predicting no change. Barriers for electrons failed the same check (1.6 eV off, no better than no change), and oxynitrides, the interface's own dipole and the other properties are unchecked.", "properties": {"barrier for holes": {"bar": "missed, with an error in a change of 0.63 eV, where 0.5 was allowed and predicting no change gives 1.03", "least_change_taken_as_resolved": "0.65 eV"}}, "failed": {"barrier for electrons": "an error in a change of 1.63 eV, against a bar of 0.50 and 1.60 for predicting no change"}}, "known_limit": "Against 12 measured cases on GaN and SiC, ten of this method's conduction edges were within about 0.8 eV, as often high as low. MgO's was about 3 eV too low, and that of an oxide of Al and Ti 1.5 eV too high. So a change in the barrier for electrons between insulators was no better than predicting none.", "caveats": ["By our own rule, a cell is partly crystallised if its cations' strongest Bragg peak is over half a perfect crystal's. Glassy ones have 0.15 to 0.4 of it, and some lie between.", "The hybrid's gaps of these glasses can miss those of real films by about 2 eV either way. Silica's is 9.9 eV against a measured 8.9 (Afanas'ev and Stesmans, 2000), and MgO's barriers on GaN are 2.3 eV for holes and 0.1 for electrons, against a measured 1.2 and 2.8 (Supardan and colleagues, 2019)."], "quench_ps": 13.8, "partly_crystallised": false, "strongest_bragg_peak_of_the_cations": 0.244, "barriers_ev": {"electrons": -0.447, "holes": 2.953}, "r2scan_gap_at_one_k_point_ev": 1.244, "largest_force_left_ev_angstrom": 0.071, "structure_from_learned_potential": {"lattice_angstrom": [[9.228, 5.328, 0.0], [-9.228, 5.328, 0.0], [0.0, 0.0, 48.275]], "sites_fractional": [["Si", 0.0061, 0.5023, 0.5683], ["Si", 0.1639, 0.8366, 0.5651], ["Si", 0.998, 0.9966, 0.5693], ["Si", 0.17, 0.3361, 0.5659], ["Si", 0.3342, 0.6654, 0.566], ["Si", 0.3332, 0.1691, 0.5689], ["Si", 0.5028, 0.5054, 0.567], ["Si", 0.6651, 0.8353, 0.569], ["Si", 0.4963, 0.0019, 0.5673], ["Si", 0.6611, 0.3293, 0.5698], ["Si", 0.8351, 0.6706, 0.5688], ["Si", 0.8316, 0.1682, 0.5693], ["C", 0.1684, 0.6687, 0.5542], ["C", 0.3325, 0.0037, 0.5539], ["C", 0.1652, 0.1652, 0.5557], ["C", 0.3356, 0.5016, 0.553], ["C", 0.4993, 0.8353, 0.555], ["C", 0.5, 0.3357, 0.5553], ["C", 0.6696, 0.6711, 0.5549], ["C", 0.8329, 0.0012, 0.5563], ["C", 0.6655, 0.1674, 0.5551], ["C", 0.8331, 0.4989, 0.5573], ["C", 0.9966, 0.8338, 0.5534], ["C", 0.9998, 0.3337, 0.5548], ["Si", 0.1668, 0.6666, 0.5152], ["Si", 0.3335, 0.0013, 0.5153], ["Si", 0.1663, 0.1657, 0.516], ["Si", 0.3339, 0.5002, 0.5148], ["Si", 0.5002, 0.8338, 0.5156], ["Si", 0.5001, 0.3335, 0.516], ["Si", 0.6677, 0.6679, 0.5158], ["Si", 0.8332, 0.9999, 0.5164], ["Si", 0.6666, 0.1671, 0.516], ["Si", 0.8329, 0.4994, 0.5166], ["Si", 0.9986, 0.8335, 0.5152], ["Si", 0.9993, 0.3331, 0.5157], ["C", 0.1667, 0.5, 0.5026], ["C", 0.3333, 0.8333, 0.5026], ["C", 0.1667, 1.0, 0.5026], ["C", 0.3333, 0.3333, 0.5026], ["C", 0.5, 0.6667, 0.5026], ["C", 0.5, 0.1667, 0.5026], ["C", 0.6667, 0.5, 0.5026], ["C", 0.8333, 0.8333, 0.5026], ["C", 0.6667, 1.0, 0.5026], ["C", 0.8333, 0.3333, 0.5026], ["C", 0.0, 0.6667, 0.5026], ["C", 0.0, 0.1667, 0.5026], ["Si", 0.1667, 0.5, 0.4634], ["Si", 0.3333, 0.8333, 0.4634], ["Si", 0.1667, 1.0, 0.4634], ["Si", 0.3333, 0.3333, 0.4634], ["Si", 0.5, 0.6667, 0.4634], ["Si", 0.5, 0.1667, 0.4634], ["Si", 0.6667, 0.5, 0.4634], ["Si", 0.8333, 0.8333, 0.4634], ["Si", 0.6667, 1.0, 0.4634], ["Si", 0.8333, 0.3333, 0.4634], ["Si", 0.0, 0.6667, 0.4634], ["Si", 0.0, 0.1667, 0.4634], ["C", 0.1667, 0.6667, 0.4503], ["C", 0.3333, 0.0, 0.4503], ["C", 0.1667, 0.1667, 0.4503], ["C", 0.3333, 0.5, 0.4503], ["C", 0.5, 0.8333, 0.4503], ["C", 0.5, 0.3333, 0.4503], ["C", 0.6667, 0.6667, 0.4503], ["C", 0.8333, 0.0, 0.4503], ["C", 0.6667, 0.1667, 0.4503], ["C", 0.8333, 0.5, 0.4503], ["C", 0.0, 0.8333, 0.4503], ["C", 0.0, 0.3333, 0.4503], ["Si", 0.1667, 0.6667, 0.4112], ["Si", 0.3333, 0.0, 0.4112], ["Si", 0.1667, 0.1667, 0.4112], ["Si", 0.3333, 0.5, 0.4112], ["Si", 0.5, 0.8333, 0.4112], ["Si", 0.5, 0.3333, 0.4112], ["Si", 0.6667, 0.6667, 0.4112], ["Si", 0.8333, 0.0, 0.4112], ["Si", 0.6667, 0.1667, 0.4112], ["Si", 0.8333, 0.5, 0.4112], ["Si", 0.0, 0.8333, 0.4112], ["Si", 0.0, 0.3333, 0.4112], ["C", 1.0, 0.5, 0.3983], ["C", 0.1667, 0.8333, 0.3983], ["C", 0.0, 0.0, 0.3983], ["C", 0.1667, 0.3333, 0.3983], ["C", 0.3333, 0.6667, 0.3983], ["C", 0.3333, 0.1667, 0.3983], ["C", 0.5, 0.5, 0.3983], ["C", 0.6667, 0.8333, 0.3983], ["C", 0.5, 1.0, 0.3983], ["C", 0.6667, 0.3333, 0.3983], ["C", 0.8333, 0.6667, 0.3983], ["C", 0.8333, 0.1667, 0.3983], ["Si", 1.0, 0.5, 0.359], ["Si", 0.1667, 0.8333, 0.359], ["Si", 0.0, 0.0, 0.359], ["Si", 0.1667, 0.3333, 0.359], ["Si", 0.3333, 0.6667, 0.359], ["Si", 0.3333, 0.1667, 0.359], ["Si", 0.5, 0.5, 0.359], ["Si", 0.6667, 0.8333, 0.359], ["Si", 0.5, 1.0, 0.359], ["Si", 0.6667, 0.3333, 0.359], ["Si", 0.8333, 0.6667, 0.359], ["Si", 0.8333, 0.1667, 0.359], ["C", 0.1667, 0.6667, 0.346], ["C", 0.3333, 0.0, 0.346], ["C", 0.1667, 0.1667, 0.346], ["C", 0.3333, 0.5, 0.346], ["C", 0.5, 0.8333, 0.346], ["C", 0.5, 0.3333, 0.346], ["C", 0.6667, 0.6667, 0.346], ["C", 0.8333, 0.0, 0.346], ["C", 0.6667, 0.1667, 0.346], ["C", 0.8333, 0.5, 0.346], ["C", 0.0, 0.8333, 0.346], ["C", 0.0, 0.3333, 0.346], ["H", 0.1667, 0.6667, 0.3238], ["H", 0.3333, 0.0, 0.3238], ["H", 0.1667, 0.1667, 0.3238], ["H", 0.3333, 0.5, 0.3238], ["H", 0.5, 0.8333, 0.3238], ["H", 0.5, 0.3333, 0.3238], ["H", 0.6667, 0.6667, 0.3238], ["H", 0.8333, 0.0, 0.3238], ["H", 0.6667, 0.1667, 0.3238], ["H", 0.8333, 0.5, 0.3238], ["H", 0.0, 0.8333, 0.3238], ["H", 0.0, 0.3333, 0.3238], ["Si", 0.9965, 0.4959, 0.0005], ["Si", 0.1643, 0.8374, 0.9994], ["Si", 0.9943, 0.9973, 0.0009], ["Si", 0.165, 0.3365, 0.9987], ["Si", 0.3377, 0.6725, 0.9996], ["Si", 0.3402, 0.1744, 0.9996], ["Si", 0.5013, 0.5038, 0.9997], ["Si", 0.6683, 0.8411, 0.0], ["Si", 0.4991, 0.0001, 0.9982], ["Si", 0.6666, 0.3385, 0.9994], ["Si", 0.8365, 0.6655, 0.001], ["Si", 0.8356, 0.1677, 0.0007], ["C", 0.1657, 0.668, 0.0115], ["C", 0.3338, 0.0028, 0.012], ["C", 0.1666, 0.168, 0.0114], ["C", 0.333, 0.5017, 0.0122], ["C", 0.5017, 0.8371, 0.0136], ["C", 0.5028, 0.3386, 0.0138], ["C", 0.6694, 0.6715, 0.0119], ["C", 0.8326, 0.0021, 0.0143], ["C", 0.6665, 0.1694, 0.0114], ["C", 0.8331, 0.4996, 0.0139], ["C", 0.9989, 0.834, 0.0139], ["C", 0.0009, 0.3339, 0.0139], ["Si", 0.1666, 0.667, 0.0515], ["Si", 0.3336, 0.0004, 0.0515], ["Si", 0.1668, 0.1672, 0.0515], ["Si", 0.3331, 0.5001, 0.0517], ["Si", 0.5004, 0.8342, 0.0521], ["Si", 0.5006, 0.3342, 0.0523], ["Si", 0.667, 0.6676, 0.0518], ["Si", 0.8329, 0.0002, 0.0527], ["Si", 0.6663, 0.167, 0.0514], ["Si", 0.8331, 0.4995, 0.0525], ["Si", 0.9999, 0.8334, 0.0525], ["Si", 0.0004, 0.3334, 0.0524], ["C", 0.1667, 0.5, 0.0651], ["C", 0.3333, 0.8333, 0.0651], ["C", 0.1667, 1.0, 0.0651], ["C", 0.3333, 0.3333, 0.0651], ["C", 0.5, 0.6667, 0.0651], ["C", 0.5, 0.1667, 0.0651], ["C", 0.6667, 0.5, 0.0651], ["C", 0.8333, 0.8333, 0.0651], ["C", 0.6667, 1.0, 0.0651], ["C", 0.8333, 0.3333, 0.0651], ["C", 0.0, 0.6667, 0.0651], ["C", 0.0, 0.1667, 0.0651], ["Si", 0.1667, 0.5, 0.1043], ["Si", 0.3333, 0.8333, 0.1043], ["Si", 0.1667, 1.0, 0.1043], ["Si", 0.3333, 0.3333, 0.1043], ["Si", 0.5, 0.6667, 0.1043], ["Si", 0.5, 0.1667, 0.1043], ["Si", 0.6667, 0.5, 0.1043], ["Si", 0.8333, 0.8333, 0.1043], ["Si", 0.6667, 1.0, 0.1043], ["Si", 0.8333, 0.3333, 0.1043], ["Si", 0.0, 0.6667, 0.1043], ["Si", 0.0, 0.1667, 0.1043], ["C", 0.1667, 0.6667, 0.1174], ["C", 0.3333, 0.0, 0.1174], ["C", 0.1667, 0.1667, 0.1174], ["C", 0.3333, 0.5, 0.1174], ["C", 0.5, 0.8333, 0.1174], ["C", 0.5, 0.3333, 0.1174], ["C", 0.6667, 0.6667, 0.1174], ["C", 0.8333, 0.0, 0.1174], ["C", 0.6667, 0.1667, 0.1174], ["C", 0.8333, 0.5, 0.1174], ["C", 0.0, 0.8333, 0.1174], ["C", 0.0, 0.3333, 0.1174], ["Si", 0.1667, 0.6667, 0.1565], ["Si", 0.3333, 0.0, 0.1565], ["Si", 0.1667, 0.1667, 0.1565], ["Si", 0.3333, 0.5, 0.1565], ["Si", 0.5, 0.8333, 0.1565], ["Si", 0.5, 0.3333, 0.1565], ["Si", 0.6667, 0.6667, 0.1565], ["Si", 0.8333, 0.0, 0.1565], ["Si", 0.6667, 0.1667, 0.1565], ["Si", 0.8333, 0.5, 0.1565], ["Si", 0.0, 0.8333, 0.1565], ["Si", 0.0, 0.3333, 0.1565], ["C", 1.0, 0.5, 0.1694], ["C", 0.1667, 0.8333, 0.1694], ["C", 0.0, 0.0, 0.1694], ["C", 0.1667, 0.3333, 0.1694], ["C", 0.3333, 0.6667, 0.1694], ["C", 0.3333, 0.1667, 0.1694], ["C", 0.5, 0.5, 0.1694], ["C", 0.6667, 0.8333, 0.1694], ["C", 0.5, 1.0, 0.1694], ["C", 0.6667, 0.3333, 0.1694], ["C", 0.8333, 0.6667, 0.1694], ["C", 0.8333, 0.1667, 0.1694], ["Si", 1.0, 0.5, 0.2086], ["Si", 0.1667, 0.8333, 0.2086], ["Si", 0.0, 0.0, 0.2086], ["Si", 0.1667, 0.3333, 0.2086], ["Si", 0.3333, 0.6667, 0.2086], ["Si", 0.3333, 0.1667, 0.2086], ["Si", 0.5, 0.5, 0.2086], ["Si", 0.6667, 0.8333, 0.2086], ["Si", 0.5, 1.0, 0.2086], ["Si", 0.6667, 0.3333, 0.2086], ["Si", 0.8333, 0.6667, 0.2086], ["Si", 0.8333, 0.1667, 0.2086], ["C", 0.1667, 0.6667, 0.2217], ["C", 0.3333, 0.0, 0.2217], ["C", 0.1667, 0.1667, 0.2217], ["C", 0.3333, 0.5, 0.2217], ["C", 0.5, 0.8333, 0.2217], ["C", 0.5, 0.3333, 0.2217], ["C", 0.6667, 0.6667, 0.2217], ["C", 0.8333, 0.0, 0.2217], ["C", 0.6667, 0.1667, 0.2217], ["C", 0.8333, 0.5, 0.2217], ["C", 0.0, 0.8333, 0.2217], ["C", 0.0, 0.3333, 0.2217], ["H", 0.1667, 0.6667, 0.2439], ["H", 0.3333, 0.0, 0.2439], ["H", 0.1667, 0.1667, 0.2439], ["H", 0.3333, 0.5, 0.2439], ["H", 0.5, 0.8333, 0.2439], ["H", 0.5, 0.3333, 0.2439], ["H", 0.6667, 0.6667, 0.2439], ["H", 0.8333, 0.0, 0.2439], ["H", 0.6667, 0.1667, 0.2439], ["H", 0.8333, 0.5, 0.2439], ["H", 0.0, 0.8333, 0.2439], ["H", 0.0, 0.3333, 0.2439], ["Sr", 0.3734, 0.3839, 0.6374], ["O", 0.1659, 0.3555, 0.7708], ["O", 0.1187, 0.9978, 0.7906], ["Sr", 0.5628, 0.4938, 0.7147], ["Sr", 0.7805, 0.7862, 0.6495], ["O", 0.6989, 0.642, 0.7992], ["O", 0.485, 0.8415, 0.6818], ["Sr", 0.1674, 0.1368, 0.9361], ["O", 0.4834, 0.8161, 0.9216], ["Sr", 0.983, 0.9359, 0.883], ["Sr", 0.6927, 0.6244, 0.8495], ["Be", 0.8107, 0.779, 0.711], ["O", 0.4575, 0.4917, 0.7677], ["O", 0.4941, 0.3643, 0.9213], ["Be", 0.0138, 0.833, 0.6138], ["O", 0.7709, 0.9236, 0.8539], ["Be", 0.2881, 0.7878, 0.7334], ["O", 0.1844, 0.356, 0.5995], ["Be", 0.1748, 0.4907, 0.6124], ["O", 0.4947, 0.9826, 0.9647], ["O", 0.1398, 0.1884, 0.6803], ["O", 0.2873, 0.8907, 0.7099], ["Sr", 0.3213, 0.546, 0.9263], ["Be", 0.3067, 0.375, 0.7565], ["O", 0.0275, 0.809, 0.6457], ["Be", 0.9863, 0.3193, 0.9539], ["O", 0.2062, 0.6875, 0.6736], ["Sr", 0.6529, 0.2667, 0.907], ["O", 0.3981, 0.584, 0.6984], ["O", 0.6691, 0.3635, 0.9652], ["Be", 0.3123, 0.0459, 0.8711], ["O", 0.2391, 0.0497, 0.8973], ["Be", 0.2824, 0.2588, 0.6982], ["O", 0.7702, 0.6415, 0.6886], ["Sr", 0.2016, 0.2391, 0.8155], ["Be", 0.5276, 0.2187, 0.673], ["O", 0.9596, 0.777, 0.8438], ["Sr", 0.0965, 0.6668, 0.8586], ["O", 0.9619, 0.9276, 0.6993], ["Be", 0.5443, 0.5066, 0.7959], ["O", 0.8455, 0.0493, 0.6686], ["O", 0.6401, 0.8229, 0.603], ["O", 0.3367, 0.9136, 0.8649], ["Be", 0.8413, 0.0972, 0.8531], ["O", 0.8326, 0.0217, 0.765], ["O", 0.8651, 0.7493, 0.7414], ["Be", 0.9935, 0.477, 0.915], ["O", 0.5006, 0.6561, 0.6451], ["O", 0.1625, 0.6893, 0.8098], ["O", 0.8278, 0.168, 0.603], ["Be", 0.4462, 0.6801, 0.6718], ["O", 0.6751, 0.8661, 0.9656], ["Be", 0.1103, 0.5306, 0.6638], ["O", 0.1485, 0.84, 0.5982], ["O", 0.5067, 0.5007, 0.9659], ["Sr", 0.2581, 0.8474, 0.9224], ["O", 0.9663, 0.4614, 0.9669], ["Sr", 0.2857, 0.8027, 0.6285], ["Sr", 0.281, 0.9484, 0.816], ["Be", 0.4941, 0.7384, 0.7132], ["O", 0.8522, 0.483, 0.9208], ["O", 0.1396, 0.5965, 0.9041], ["Sr", 0.9679, 0.6941, 0.7817], ["O", 0.4612, 0.116, 0.6475], ["Sr", 0.0515, 0.0349, 0.7456], ["Sr", 0.8423, 0.4907, 0.6326], ["Be", 0.8814, 0.1685, 0.9065], ["O", 0.9975, 0.9786, 0.6035], ["O", 0.9599, 0.4547, 0.6781], ["O", 0.5076, 0.5297, 0.6004], ["O", 0.966, 0.9768, 0.9673], ["Be", 0.8443, 0.0155, 0.9527], ["O", 0.144, 0.6586, 0.7442], ["Be", 0.833, 0.3331, 0.6958], ["Sr", 0.5587, 0.8817, 0.8777], ["Sr", 0.2822, 0.6178, 0.7798], ["O", 0.1663, 0.4604, 0.6443], ["O", 0.362, 0.6935, 0.9664], ["O", 0.3345, 0.6471, 0.6007], ["Sr", 0.6601, 0.7714, 0.7623], ["O", 0.6763, 0.2518, 0.6839], ["Sr", 0.0044, 0.6904, 0.7023], ["Be", 0.466, 0.3113, 0.8455], ["O", 0.9754, 0.3197, 0.921], ["Be", 0.5039, 0.6695, 0.6129], ["O", 0.7943, 0.1547, 0.8792], ["O", 0.037, 0.5095, 0.6022], ["Be", 0.332, 0.8118, 0.6889], ["O", 0.146, 0.3403, 0.9647], ["O", 0.541, 0.5952, 0.8909], ["O", 0.8752, 0.2894, 0.7239], ["Be", 0.502, 0.3563, 0.9532], ["O", 0.9711, 0.8111, 0.922], ["Sr", 0.1381, 0.4367, 0.7159], ["O", 0.8574, 0.1643, 0.9669], ["O", 0.4833, 0.0106, 0.6012], ["Be", 0.9901, 0.7962, 0.9521], ["Be", 0.9752, 0.0586, 0.6842], ["O", 0.2787, 0.2966, 0.7285], ["O", 0.855, 0.6543, 0.9668], ["Be", 0.5237, 0.4429, 0.8939], ["Sr", 0.0146, 0.1897, 0.6316], ["O", 0.4338, 0.7855, 0.7399], ["Sr", 0.6482, 0.036, 0.6389], ["O", 0.3366, 0.153, 0.8456], ["O", 0.6609, 0.7868, 0.7145], ["O", 0.5745, 0.3785, 0.8695], ["Sr", 0.8839, 0.9225, 0.8124], ["O", 0.8532, 0.686, 0.6028], ["O", 0.6384, 0.3078, 0.604], ["O", 0.8769, 0.0359, 0.9206], ["O", 0.3673, 0.2039, 0.9663], ["O", 0.467, 0.4092, 0.8211], ["Be", 0.8357, 0.4878, 0.9527], ["Be", 0.504, 0.8466, 0.9529], ["Sr", 0.2119, 0.0021, 0.6707], ["Sr", 0.9057, 0.2502, 0.778], ["O", 0.4226, 0.2765, 0.6841], ["O", 0.3479, 0.1764, 0.6029], ["Sr", 0.6962, 0.0372, 0.7129], ["Be", 0.4785, 0.1561, 0.6146], ["O", 0.1422, 0.844, 0.966], ["Sr", 0.6985, 0.6954, 0.9323], ["O", 0.9486, 0.1727, 0.828]]}, "structure_after_r2scan": {"lattice_angstrom": [[9.228, 5.328, 0.0], [-9.228, 5.328, 0.0], [0.0, 0.0, 48.275]], "sites_fractional": [["Si", 0.0076, 0.5007, 0.5684], ["Si", 0.1642, 0.8346, 0.5649], ["Si", 0.9981, 0.9947, 0.5685], ["Si", 0.1704, 0.334, 0.5658], ["Si", 0.3346, 0.6629, 0.566], ["Si", 0.3334, 0.1665, 0.5685], ["Si", 0.5029, 0.5027, 0.5668], ["Si", 0.6649, 0.8327, 0.569], ["Si", 0.497, 0.9993, 0.5665], ["Si", 0.6606, 0.3262, 0.5699], ["Si", 0.835, 0.6684, 0.5686], ["Si", 0.8332, 0.1671, 0.569], ["C", 0.1691, 0.6673, 0.5542], ["C", 0.3328, 0.0014, 0.5537], ["C", 0.1656, 0.1637, 0.5555], ["C", 0.3357, 0.4994, 0.553], ["C", 0.4996, 0.8328, 0.5549], ["C", 0.5004, 0.3336, 0.5553], ["C", 0.6698, 0.6691, 0.5549], ["C", 0.8326, 0.9993, 0.5562], ["C", 0.6665, 0.1658, 0.5551], ["C", 0.8334, 0.4967, 0.5577], ["C", 0.9968, 0.8316, 0.5532], ["C", 0.0007, 0.3324, 0.5547], ["Si", 0.1671, 0.6664, 0.5152], ["Si", 0.3334, 0.0008, 0.5152], ["Si", 0.1664, 0.1656, 0.5158], ["Si", 0.3339, 0.4999, 0.5148], ["Si", 0.5, 0.8333, 0.5155], ["Si", 0.5002, 0.3332, 0.5159], ["Si", 0.6679, 0.6677, 0.5158], ["Si", 0.833, 0.9995, 0.5163], ["Si", 0.6669, 0.1669, 0.5159], ["Si", 0.8329, 0.4988, 0.5166], ["Si", 0.9986, 0.8331, 0.515], ["Si", 0.9995, 0.3329, 0.5157], ["C", 0.1667, 0.5, 0.5026], ["C", 0.3333, 0.8333, 0.5026], ["C", 0.1667, 1.0, 0.5026], ["C", 0.3333, 0.3333, 0.5026], ["C", 0.5, 0.6667, 0.5026], ["C", 0.5, 0.1667, 0.5026], ["C", 0.6667, 0.5, 0.5026], ["C", 0.8333, 0.8333, 0.5026], ["C", 0.6667, 1.0, 0.5026], ["C", 0.8333, 0.3333, 0.5026], ["C", 0.0, 0.6667, 0.5026], ["C", 0.0, 0.1667, 0.5026], ["Si", 0.1667, 0.5, 0.4634], ["Si", 0.3333, 0.8333, 0.4634], ["Si", 0.1667, 1.0, 0.4634], ["Si", 0.3333, 0.3333, 0.4634], ["Si", 0.5, 0.6667, 0.4634], ["Si", 0.5, 0.1667, 0.4634], ["Si", 0.6667, 0.5, 0.4634], ["Si", 0.8333, 0.8333, 0.4634], ["Si", 0.6667, 1.0, 0.4634], ["Si", 0.8333, 0.3333, 0.4634], ["Si", 0.0, 0.6667, 0.4634], ["Si", 0.0, 0.1667, 0.4634], ["C", 0.1667, 0.6667, 0.4503], ["C", 0.3333, 0.0, 0.4503], ["C", 0.1667, 0.1667, 0.4503], ["C", 0.3333, 0.5, 0.4503], ["C", 0.5, 0.8333, 0.4503], ["C", 0.5, 0.3333, 0.4503], ["C", 0.6667, 0.6667, 0.4503], ["C", 0.8333, 0.0, 0.4503], ["C", 0.6667, 0.1667, 0.4503], ["C", 0.8333, 0.5, 0.4503], ["C", 0.0, 0.8333, 0.4503], ["C", 0.0, 0.3333, 0.4503], ["Si", 0.1667, 0.6667, 0.4112], ["Si", 0.3333, 0.0, 0.4112], ["Si", 0.1667, 0.1667, 0.4112], ["Si", 0.3333, 0.5, 0.4112], ["Si", 0.5, 0.8333, 0.4112], ["Si", 0.5, 0.3333, 0.4112], ["Si", 0.6667, 0.6667, 0.4112], ["Si", 0.8333, 0.0, 0.4112], ["Si", 0.6667, 0.1667, 0.4112], ["Si", 0.8333, 0.5, 0.4112], ["Si", 0.0, 0.8333, 0.4112], ["Si", 0.0, 0.3333, 0.4112], ["C", 1.0, 0.5, 0.3983], ["C", 0.1667, 0.8333, 0.3983], ["C", 0.0, 0.0, 0.3983], ["C", 0.1667, 0.3333, 0.3983], ["C", 0.3333, 0.6667, 0.3983], ["C", 0.3333, 0.1667, 0.3983], ["C", 0.5, 0.5, 0.3983], ["C", 0.6667, 0.8333, 0.3983], ["C", 0.5, 1.0, 0.3983], ["C", 0.6667, 0.3333, 0.3983], ["C", 0.8333, 0.6667, 0.3983], ["C", 0.8333, 0.1667, 0.3983], ["Si", 1.0, 0.5, 0.359], ["Si", 0.1667, 0.8333, 0.359], ["Si", 0.0, 0.0, 0.359], ["Si", 0.1667, 0.3333, 0.359], ["Si", 0.3333, 0.6667, 0.359], ["Si", 0.3333, 0.1667, 0.359], ["Si", 0.5, 0.5, 0.359], ["Si", 0.6667, 0.8333, 0.359], ["Si", 0.5, 1.0, 0.359], ["Si", 0.6667, 0.3333, 0.359], ["Si", 0.8333, 0.6667, 0.359], ["Si", 0.8333, 0.1667, 0.359], ["C", 0.1667, 0.6667, 0.346], ["C", 0.3333, 0.0, 0.346], ["C", 0.1667, 0.1667, 0.346], ["C", 0.3333, 0.5, 0.346], ["C", 0.5, 0.8333, 0.346], ["C", 0.5, 0.3333, 0.346], ["C", 0.6667, 0.6667, 0.346], ["C", 0.8333, 0.0, 0.346], ["C", 0.6667, 0.1667, 0.346], ["C", 0.8333, 0.5, 0.346], ["C", 0.0, 0.8333, 0.346], ["C", 0.0, 0.3333, 0.346], ["H", 0.1667, 0.6667, 0.3238], ["H", 0.3333, 0.0, 0.3238], ["H", 0.1667, 0.1667, 0.3238], ["H", 0.3333, 0.5, 0.3238], ["H", 0.5, 0.8333, 0.3238], ["H", 0.5, 0.3333, 0.3238], ["H", 0.6667, 0.6667, 0.3238], ["H", 0.8333, 0.0, 0.3238], ["H", 0.6667, 0.1667, 0.3238], ["H", 0.8333, 0.5, 0.3238], ["H", 0.0, 0.8333, 0.3238], ["H", 0.0, 0.3333, 0.3238], ["Si", 0.9956, 0.4939, 0.0004], ["Si", 0.1636, 0.8363, 0.9998], ["Si", 0.993, 0.9951, 0.0012], ["Si", 0.1637, 0.3339, 0.9987], ["Si", 0.3358, 0.6705, 0.9997], ["Si", 0.3387, 0.1717, 0.0002], ["Si", 0.4997, 0.502, 0.9998], ["Si", 0.6674, 0.8387, 0.0005], ["Si", 0.4981, 0.9982, 0.9981], ["Si", 0.6653, 0.336, 0.9996], ["Si", 0.8356, 0.6635, 0.0012], ["Si", 0.8342, 0.1653, 0.0008], ["C", 0.1644, 0.6665, 0.0114], ["C", 0.3335, 0.001, 0.0121], ["C", 0.1655, 0.166, 0.0115], ["C", 0.3316, 0.5001, 0.0121], ["C", 0.5004, 0.8352, 0.0136], ["C", 0.5018, 0.3371, 0.0138], ["C", 0.6683, 0.6693, 0.0119], ["C", 0.8317, 0.0005, 0.0145], ["C", 0.6655, 0.1673, 0.0113], ["C", 0.8322, 0.4975, 0.0138], ["C", 0.9979, 0.8322, 0.014], ["C", 0.9998, 0.3321, 0.0137], ["Si", 0.1662, 0.6665, 0.0515], ["Si", 0.3336, 1.0, 0.0516], ["Si", 0.1664, 0.1667, 0.0515], ["Si", 0.3327, 0.4996, 0.0516], ["Si", 0.5002, 0.834, 0.0522], ["Si", 0.5006, 0.3341, 0.0523], ["Si", 0.6669, 0.6672, 0.0518], ["Si", 0.8327, 0.9999, 0.0528], ["Si", 0.6661, 0.1666, 0.0514], ["Si", 0.8329, 0.4991, 0.0525], ["Si", 0.9996, 0.833, 0.0526], ["Si", 0.0002, 0.3331, 0.0524], ["C", 0.1667, 0.5, 0.0651], ["C", 0.3333, 0.8333, 0.0651], ["C", 0.1667, 1.0, 0.0651], ["C", 0.3333, 0.3333, 0.0651], ["C", 0.5, 0.6667, 0.0651], ["C", 0.5, 0.1667, 0.0651], ["C", 0.6667, 0.5, 0.0651], ["C", 0.8333, 0.8333, 0.0651], ["C", 0.6667, 1.0, 0.0651], ["C", 0.8333, 0.3333, 0.0651], ["C", 0.0, 0.6667, 0.0651], ["C", 0.0, 0.1667, 0.0651], ["Si", 0.1667, 0.5, 0.1043], ["Si", 0.3333, 0.8333, 0.1043], ["Si", 0.1667, 1.0, 0.1043], ["Si", 0.3333, 0.3333, 0.1043], ["Si", 0.5, 0.6667, 0.1043], ["Si", 0.5, 0.1667, 0.1043], ["Si", 0.6667, 0.5, 0.1043], ["Si", 0.8333, 0.8333, 0.1043], ["Si", 0.6667, 1.0, 0.1043], ["Si", 0.8333, 0.3333, 0.1043], ["Si", 0.0, 0.6667, 0.1043], ["Si", 0.0, 0.1667, 0.1043], ["C", 0.1667, 0.6667, 0.1174], ["C", 0.3333, 0.0, 0.1174], ["C", 0.1667, 0.1667, 0.1174], ["C", 0.3333, 0.5, 0.1174], ["C", 0.5, 0.8333, 0.1174], ["C", 0.5, 0.3333, 0.1174], ["C", 0.6667, 0.6667, 0.1174], ["C", 0.8333, 0.0, 0.1174], ["C", 0.6667, 0.1667, 0.1174], ["C", 0.8333, 0.5, 0.1174], ["C", 0.0, 0.8333, 0.1174], ["C", 0.0, 0.3333, 0.1174], ["Si", 0.1667, 0.6667, 0.1565], ["Si", 0.3333, 0.0, 0.1565], ["Si", 0.1667, 0.1667, 0.1565], ["Si", 0.3333, 0.5, 0.1565], ["Si", 0.5, 0.8333, 0.1565], ["Si", 0.5, 0.3333, 0.1565], ["Si", 0.6667, 0.6667, 0.1565], ["Si", 0.8333, 0.0, 0.1565], ["Si", 0.6667, 0.1667, 0.1565], ["Si", 0.8333, 0.5, 0.1565], ["Si", 0.0, 0.8333, 0.1565], ["Si", 0.0, 0.3333, 0.1565], ["C", 1.0, 0.5, 0.1694], ["C", 0.1667, 0.8333, 0.1694], ["C", 0.0, 0.0, 0.1694], ["C", 0.1667, 0.3333, 0.1694], ["C", 0.3333, 0.6667, 0.1694], ["C", 0.3333, 0.1667, 0.1694], ["C", 0.5, 0.5, 0.1694], ["C", 0.6667, 0.8333, 0.1694], ["C", 0.5, 1.0, 0.1694], ["C", 0.6667, 0.3333, 0.1694], ["C", 0.8333, 0.6667, 0.1694], ["C", 0.8333, 0.1667, 0.1694], ["Si", 1.0, 0.5, 0.2086], ["Si", 0.1667, 0.8333, 0.2086], ["Si", 0.0, 0.0, 0.2086], ["Si", 0.1667, 0.3333, 0.2086], ["Si", 0.3333, 0.6667, 0.2086], ["Si", 0.3333, 0.1667, 0.2086], ["Si", 0.5, 0.5, 0.2086], ["Si", 0.6667, 0.8333, 0.2086], ["Si", 0.5, 1.0, 0.2086], ["Si", 0.6667, 0.3333, 0.2086], ["Si", 0.8333, 0.6667, 0.2086], ["Si", 0.8333, 0.1667, 0.2086], ["C", 0.1667, 0.6667, 0.2217], ["C", 0.3333, 0.0, 0.2217], ["C", 0.1667, 0.1667, 0.2217], ["C", 0.3333, 0.5, 0.2217], ["C", 0.5, 0.8333, 0.2217], ["C", 0.5, 0.3333, 0.2217], ["C", 0.6667, 0.6667, 0.2217], ["C", 0.8333, 0.0, 0.2217], ["C", 0.6667, 0.1667, 0.2217], ["C", 0.8333, 0.5, 0.2217], ["C", 0.0, 0.8333, 0.2217], ["C", 0.0, 0.3333, 0.2217], ["H", 0.1667, 0.6667, 0.2439], ["H", 0.3333, 0.0, 0.2439], ["H", 0.1667, 0.1667, 0.2439], ["H", 0.3333, 0.5, 0.2439], ["H", 0.5, 0.8333, 0.2439], ["H", 0.5, 0.3333, 0.2439], ["H", 0.6667, 0.6667, 0.2439], ["H", 0.8333, 0.0, 0.2439], ["H", 0.6667, 0.1667, 0.2439], ["H", 0.8333, 0.5, 0.2439], ["H", 0.0, 0.8333, 0.2439], ["H", 0.0, 0.3333, 0.2439], ["Sr", 0.3731, 0.3728, 0.6361], ["O", 0.1674, 0.3216, 0.7704], ["O", 0.1265, 0.9679, 0.7905], ["Sr", 0.5649, 0.4744, 0.7136], ["Sr", 0.7799, 0.7762, 0.6487], ["O", 0.7005, 0.6205, 0.7999], ["O", 0.4763, 0.8142, 0.6848], ["Sr", 0.1684, 0.1163, 0.9365], ["O", 0.4902, 0.808, 0.9223], ["Sr", 0.9867, 0.9221, 0.8828], ["Sr", 0.6958, 0.6002, 0.8508], ["Be", 0.8111, 0.7573, 0.7104], ["O", 0.46, 0.4646, 0.7681], ["O", 0.4774, 0.3467, 0.9221], ["Be", 0.0147, 0.834, 0.613], ["O", 0.7728, 0.9043, 0.8528], ["Be", 0.2835, 0.7526, 0.7357], ["O", 0.1847, 0.3516, 0.5996], ["Be", 0.177, 0.4863, 0.6127], ["O", 0.4945, 0.9797, 0.9644], ["O", 0.1397, 0.1713, 0.6809], ["O", 0.2776, 0.8575, 0.7136], ["Sr", 0.3235, 0.5336, 0.9283], ["Be", 0.3108, 0.3475, 0.7563], ["O", 0.0276, 0.8154, 0.645], ["Be", 0.9834, 0.3126, 0.9539], ["O", 0.1986, 0.6843, 0.6722], ["Sr", 0.6429, 0.2493, 0.9134], ["O", 0.3911, 0.5575, 0.6984], ["O", 0.6668, 0.3602, 0.9651], ["Be", 0.3185, 0.0249, 0.8709], ["O", 0.244, 0.0263, 0.8972], ["Be", 0.2868, 0.241, 0.6974], ["O", 0.7745, 0.6238, 0.6878], ["Sr", 0.2061, 0.211, 0.8151], ["Be", 0.5262, 0.1991, 0.6717], ["O", 0.9607, 0.7548, 0.844], ["Sr", 0.1123, 0.6623, 0.8599], ["O", 0.9566, 0.911, 0.7001], ["Be", 0.5477, 0.4835, 0.7963], ["O", 0.8468, 0.0338, 0.668], ["O", 0.6393, 0.8189, 0.6032], ["O", 0.3489, 0.8981, 0.8635], ["Be", 0.8445, 0.0777, 0.8522], ["O", 0.8384, 0.9956, 0.7659], ["O", 0.8671, 0.7253, 0.7414], ["Be", 0.9871, 0.4679, 0.9155], ["O", 0.5018, 0.6451, 0.6454], ["O", 0.1785, 0.6767, 0.8102], ["O", 0.8337, 0.1692, 0.6029], ["Be", 0.4417, 0.6587, 0.6722], ["O", 0.6727, 0.8626, 0.966], ["Be", 0.1116, 0.5226, 0.6639], ["O", 0.1481, 0.8365, 0.598], ["O", 0.5034, 0.4973, 0.9658], ["Sr", 0.2653, 0.8332, 0.9254], ["O", 0.9645, 0.4579, 0.9666], ["Sr", 0.2895, 0.8038, 0.6275], ["Sr", 0.3063, 0.9355, 0.8149], ["Be", 0.4886, 0.7129, 0.7137], ["O", 0.8466, 0.4771, 0.9208], ["O", 0.1379, 0.5849, 0.9055], ["Sr", 0.9811, 0.6819, 0.7839], ["O", 0.4535, 0.093, 0.647], ["Sr", 0.0556, 0.0101, 0.7458], ["Sr", 0.8455, 0.4875, 0.6314], ["Be", 0.8796, 0.1577, 0.9058], ["O", 0.9968, 0.976, 0.6026], ["O", 0.9629, 0.4362, 0.6788], ["O", 0.5081, 0.5249, 0.6003], ["O", 0.9628, 0.9725, 0.9675], ["Be", 0.8441, 0.0121, 0.9531], ["O", 0.1398, 0.6195, 0.7458], ["Be", 0.831, 0.3105, 0.6948], ["Sr", 0.5669, 0.8707, 0.8785], ["Sr", 0.2826, 0.5842, 0.7807], ["O", 0.171, 0.4542, 0.6448], ["O", 0.3593, 0.6917, 0.9664], ["O", 0.336, 0.6435, 0.6009], ["Sr", 0.6631, 0.7462, 0.7623], ["O", 0.6761, 0.2286, 0.6819], ["Sr", 0.9987, 0.6572, 0.7055], ["Be", 0.4664, 0.289, 0.8467], ["O", 0.9634, 0.3083, 0.9209], ["Be", 0.5037, 0.6632, 0.6129], ["O", 0.7984, 0.1379, 0.8776], ["O", 0.0404, 0.5072, 0.6024], ["Be", 0.3241, 0.79, 0.6904], ["O", 0.1437, 0.3352, 0.9644], ["O", 0.545, 0.5828, 0.8911], ["O", 0.8681, 0.2642, 0.7234], ["Be", 0.4941, 0.3505, 0.954], ["O", 0.9711, 0.8082, 0.9225], ["Sr", 0.1313, 0.3985, 0.7151], ["O", 0.8553, 0.1597, 0.9669], ["O", 0.4848, 0.0062, 0.6005], ["Be", 0.9896, 0.7913, 0.9526], ["Be", 0.9755, 0.0411, 0.6838], ["O", 0.2864, 0.2707, 0.7283], ["O", 0.855, 0.6513, 0.9669], ["Be", 0.5203, 0.4275, 0.8949], ["Sr", 0.0182, 0.179, 0.631], ["O", 0.4307, 0.7536, 0.7419], ["Sr", 0.6548, 0.0346, 0.6367], ["O", 0.3386, 0.1303, 0.8455], ["O", 0.6567, 0.7581, 0.7144], ["O", 0.5686, 0.356, 0.8714], ["Sr", 0.8884, 0.8966, 0.8128], ["O", 0.8536, 0.6837, 0.6028], ["O", 0.6373, 0.3019, 0.6044], ["O", 0.8719, 0.025, 0.9205], ["O", 0.3656, 0.1987, 0.9669], ["O", 0.4719, 0.3847, 0.8214], ["Be", 0.8352, 0.486, 0.953], ["Be", 0.5095, 0.8427, 0.9537], ["Sr", 0.2066, 0.977, 0.6732], ["Sr", 0.9098, 0.2236, 0.7788], ["O", 0.4257, 0.2609, 0.6828], ["O", 0.348, 0.171, 0.6027], ["Sr", 0.6988, 0.0114, 0.7109], ["Be", 0.4751, 0.1453, 0.614], ["O", 0.1429, 0.8457, 0.9662], ["Sr", 0.7004, 0.697, 0.9328], ["O", 0.9557, 0.151, 0.8274]]}, "definitions": "The barrier for holes is the channel's valence edge less the insulator's, and that for electrons is the insulator's conduction edge less the channel's. By our own rule, the glass's valence edge passes over one filled level for every 20 anions, which in oxides usually puts it 0.2 to 0.7 eV under the highest, and with nitrogen can put it further. Its conduction edge passes over up to as many empty levels that are spread over fewer than ten atoms.", "run_times": ["r²SCAN and HSE06 on the channel's crystal (8 atoms): 8 s on 16 vCPUs (Intel Xeon).", "melt, quench and vibrations of the glass with PET-MAD, 6 runs (120 atoms): 1,583 to 2,752 s each on 4 vCPUs (AMD EPYC, Intel Xeon).", "r²SCAN relaxation of the glass in the DFT code, 6 runs (120 atoms): 134 to 917 s each on 16 vCPUs (Intel Xeon).", "levels of the glass in the DFT code, once with HSE06 and twice with dielectric-dependent PBE0, 6 runs (120 atoms): 312 to 503 s each on 16 vCPUs (Intel Xeon).", "melt and quench of the insulator on the channel with PET-MAD, 10 runs (292 atoms): 798 to 3,548 s each on 16 vCPUs (AMD EPYC, Intel Xeon).", "r²SCAN relaxation of the stack in the DFT code, 10 runs (388 atoms): 260 to 775 s each on 16 vCPUs (Intel Xeon)."]}